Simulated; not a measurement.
{"formula": "Dy2S3", "space_group": "Pnma", "property": "the band gap in the modified Becke–Johnson potential, a semilocal stand-in for a hybrid", "method": {"name": "the mBJ potential, starting from the crystal as relaxed in r²SCAN", "program": "VASP 6.6.1", "run_in": "mBJ", "in_general": "Tran and Blaha's potential (2009) is made for gaps. It is self-consistent on the ground state's structure and magnetic order, without spin–orbit coupling. In our tests against measured gaps, it erred by 0.2 eV without bias for 29 common s–p semiconductors, where r²SCAN was 0.55 too low. mBJ averaged 0.7 too low for wide-gap insulators, 0.4 for empty d shells and 1.3 for copper(I). Open d shells can be far off. VASP gives the potential and its levels, and our own scripts find the band edges.", "caveats": ["The authors of mBJ fitted its two parameters to the measured band gaps of 23 solids, and this crystal may have been among them.", "Our PAW files hold the 4f electrons of Dy in the core, as those of a trivalent ion, so its 4f moments and levels are left out unless a method treats that shell by name."]}, "values": {"band_gap_in_mBJ_in_eV": 1.57, "excess_of_the_least_direct_gap_over_the_band_gap_in_mBJ_in_eV": 0.03}, "structure": {"cell": {"a": 7.303, "b": 3.876, "c": 15.158}, "sites": [["Dy", "4c", 0.1392, 0.25, 0.2049], ["Dy", "4c", 0.2661, 0.25, 0.9575], ["S", "4c", 0.0105, 0.25, 0.3927], ["S", "4c", 0.1521, 0.25, 0.7816], ["S", "4c", 0.377, 0.25, 0.5679]], "relaxed_in": "r²SCAN", "starting_structure": "a measured one from the Crystallography Open Database"}, "notes_on_the_results": {"notes": ["Band gap in mBJ, by VASP, on the structure that r²SCAN gave: 1.57 eV, indirect, from a point near k = (0.4, 0, 0) to Γ. The least direct gap is 1.60 eV, at Γ. Here k is in the reciprocal axes of the conventional cell.", "The potential's strength c, which follows from the cell's mean of |∇ρ|/ρ, is 1.25. Becke and Johnson's own potential has c = 1.", "Band gap in r²SCAN itself, by our DFT code in the ground state: 1.03 eV, indirect, from a point near k = (0.4, 0, 0) to Γ."]}, "run_times": {"this_calculation": ["VASP, mBJ ground state and band-edge search (20 atoms, 24 k-points): 4.3 min on 16 vCPUs (Intel Xeon)."]}}